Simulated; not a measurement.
{"formula": "W7Co6", "space_group": "R-3m", "property": "Bader charges", "method": {"name": "r²SCAN, with Bader's analysis of the density", "program": "our DFT code", "known_error": "In our tests on over 100 crystals, our DFT code's and VASP's mean charges of an element differed by 0.01 e in the median, and by about 0.3 e at most, in perchlorates, where our DFT code's match a calculation with all the electrons."}, "notes": ["Sites are numbered by element in the order of the structure's list, and are given only where an element's atoms differ by 0.05 e or more.", "A Bader charge is not an oxidation state: in a salt it's usually smaller, and in an alloy it also counts how the atoms share the space.", "Our own script averages the atoms' charges, and gives any maximum of the density on a bond between two like atoms of a non-metal or metalloid to those atoms.", "Electrons between the atoms, as in an electride, count as an atom's unless the density has a maximum there.", "The values leave out spin–orbit coupling.", "The remaining notes are on the crystal's structure and ground state.", "r²SCAN puts the magnetic metals Cr, Fe and Co too low in energy beside many of their compounds, so one that has been made can seem unstable, most of all where that element is among its competing phases."], "structure": {"cell": {"a": 4.769, "c": 25.74}, "sites": [["W", "3a", 0, 0, 0], ["W", "6c", 0, 0, 0.1646], ["W", "6c", 0, 0, 0.347], ["W", "6c", 0, 0, 0.4506], ["Co", "18h", 0.1633, 0.8367, 0.7452]], "relaxed_in": "r²SCAN", "starting_structure": "a calculated one from the Open Quantum Materials Database"}, "values": {"mean_charges_e": {"W": 0.37, "Co": -0.43}, "charges_of_unlike_sites_e": {"W1": 0.22, "W2": 0.39, "W3": 0.39, "W4": 0.4}, "mean_basin_volumes_Å3": {"W": 14.8, "Co": 10.9}}, "ground_state": {"method": "r²SCAN", "program": "our DFT code", "energy_above_hull_meV_per_atom": 91, "magnetic_order": "none"}, "run_times": {"this_property": ["Our DFT code, r²SCAN single point with Bader charges (13 atoms, 578 k-points): 1.9 min on 4 vCPUs (AMD EPYC)."]}}